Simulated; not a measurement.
{"formula": "MgCd2Se3", "space_group": "Imm2", "property": "second-order optical susceptibility", "method": {"name": "r²SCAN perturbation theory to third order, for the electrons at low frequency with the ions held, on the structure from r²SCAN+rVV10", "program": "The DFT code, with our own scripts for the figures over directions", "known_error": "In our tests on 17 crystals with gaps over 1.5 eV in r²SCAN, a main entry was typically 15% from the one measured with infrared light and at worst 3 times it, in NaNO₂, and small entries were far rougher."}, "notes": ["The response has local fields but no excitons, and keeps r²SCAN's own gap, which is about 1.7 eV on its k-mesh, though a mesh can miss the band edges.", "d is half of χ⁽²⁾, in Voigt's notation with x, y and z along a, b and c. Symmetry, and Kleinman's at low frequency, gives the entries that aren't listed, and all change sign in the inverted crystal.", "A powder's d is Kurtz and Perry's root mean square over orientations, which ignores phase matching. The largest d is a size, without its sign.", "Miller's ratio is the powder's d over the cube of the mean linear susceptibility.", "A direction in square brackets is a lattice vector's.", "The remaining notes are on the crystal's structure and ground state.", "The gap in r²SCAN+rVV10 is typically 20 to 30% too narrow, by our tests."], "caution": "Some of these results are doubtful; see the notes after them.", "values": {"powder_d_pm_per_V": 14.7, "largest_d_with_pump_and_harmonic_polarised_alike_pm_per_V": 20.2, "light_polarised_for_that_d": "along [201]", "d_pm_per_V": {"d31": -17.5, "d32": 17.3, "d33": 0.02}, "refractive_indices_for_light_polarised": {"along a": 2.361, "along b": 2.35, "along c": 2.347}, "miller_ratio_pm_per_V": 0.158}, "structure": {"cell": {"a": 4.277, "b": 12.811, "c": 6.036}, "sites": [["Mg", "2a", 0, 0, 0], ["Cd", "4d", 0, 0.3343, 0.0033], ["Se", "2b", 0, 0.5, 0.2653], ["Se", "4d", 0, 0.1627, 0.2462]], "relaxed_in": "r²SCAN+rVV10", "starting_structure": "a calculated one from the Alexandria database"}, "ground_state": {"method": "r²SCAN+rVV10", "program": "dft", "energy_above_hull_meV_per_atom": 9, "magnetic_order": "none"}, "notes_on_the_results": {"notes": ["The k-points, the basis and the real-space grids leave an error of up to about 6% of the largest entry of χ⁽²⁾. That is the program's own bound, whose part from the k-points was 2 to 25 times the true error in our tests."]}, "run_times": {"this_property": ["r²SCAN DFPT Raman tensors and χ⁽²⁾ with their ground state (6 atoms, 72 k-points, 720-point k-mesh for the field's response in a reduced basis): 43 min on 16 vCPUs (AMD EPYC)."]}}